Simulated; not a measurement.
{"formula": "ScCo2Si2", "space_group": "I4/mmm", "property": "surface energy and work function", "of": {"face": "(0 0 1)", "termination": "half a plane of Sc, with Si at 1.19 Å beneath it as cut"}, "method": {"name": "r²SCAN on a slab", "program": "dft", "known_error": "In our r²SCAN tests, work functions were 0.2 eV too low on average and up to 0.7 (37 faces of 16 crystals), and five elements' mean surface energies within 21% of measurement; compounds' are untested."}, "notes": ["The slab has no spin, so any moment that Co would take up at the face is left out.", "The surface stress is rough: in our test on one face of a metal, it went from 0.8 to 1.9 N/m with the mesh and the thickness.", "The cut leaves half of one plane on each side, and a face that ends in a whole plane can have very different values.", "The cut breaks 28.5 Sc–Co (3.03 Å), 28.5 Sc–Si (2.90 Å) and 7.1 Si–Si (2.38 Å) bonds per nm², for the two new faces together.", "The slab is bare and stoichiometric. A learned potential (PET-OMat) chose its cut and starting positions, from which r²SCAN relaxed it. A reconstruction may have been missed, and no other thickness was tried."], "structure": {"cell": {"a": 3.747, "c": 9.54}, "sites": [["Sc", "2a", 0, 0, 0], ["Co", "4d", 0, 0.5, 0.25], ["Si", "4e", 0, 0, 0.3752]], "relaxed_in": "r²SCAN", "starting_structure": "a calculated one from the Materials Project", "slab": {"atoms": 30, "thickness_A": 14.3, "surface_cell": {"a": 3.75, "b": 7.49, "gamma": 90.0}}}, "values": {"surface_energy_J_per_m2": 1.95, "work_function_eV": 3.26, "tensile_surface_stress_averaged_over_directions_N_per_m": 0.4, "outer_atoms_move_out_from_slab_middle_A": {"Sc": -0.47}}, "ground_state": {"method": "r²SCAN", "program": "dft", "energy_above_hull_meV_per_atom": 0, "magnetic_order": "none"}, "notes_on_the_results": {"notes": ["Another cut of this face gives 1.87 J/m², as the mean of its two sides."]}, "run_times": {"this_property": ["The learned potential PET-OMat, first guess at the structure, which DFT may not use (5 atoms): 9 s on 4 vCPUs (AMD EPYC).", "The learned potential PET-OMat, screening and relaxations of candidate slabs, 3 runs (at most 112 atoms): from 33 s (1 face) to 95 s (13 faces) on 16 vCPUs, summing to 2.9 min.", "r²SCAN relaxation in a fixed cell, 3 runs (cell with vacuum): from 8 s (15 atoms, 100 k-points, 4 steps) to 62 s (40 atoms, 40 k-points, 6 steps) on 16 vCPUs (AMD EPYC), summing to 1.9 min.", "r²SCAN relaxation in a fixed cell, 2 runs (30 atoms, 50 k-points, cell with vacuum): 4 s (4 steps) and 4 s (5 steps) on one H100 GPU.", "r²SCAN single point, 7 runs: from 35 s (5 atoms, 3,150 k-points) to 2.8 min (30 atoms, 120 k-points, cell with vacuum) on 4 vCPUs, summing to 8.2 min.", "r²SCAN single point, 3 runs: from 22 s (10 atoms, 1,710 k-points) to 62 s (40 atoms, 90 k-points, cell with vacuum) on 16 vCPUs (AMD EPYC), summing to 2.3 min.", "Together these used 2.5 vCPU-hours and 8 s of an H100.", "These runs were for 5 cuts of its faces together."]}}